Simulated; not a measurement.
{"formula": "TlRuBrCl6", "space_group": "P1", "property": "orbital make-up of the electronic states", "method": {"name": "r²SCAN+rVV10, with Löwdin's projections of the states", "program": "our DFT code", "known_error": "In our tests on 61 crystals, our DFT code and VASP agreed within 0.05 eV on a centre and 1 point on a share nine times in ten, but another choice of orbitals often changes a share by 10 to 60% of itself, and typically moves a centre by 0.1 eV, or by 0.3 for an early metal's d and 0.7 for a metal's p."}, "notes": ["Our DFT code projects the states on free atoms' orbitals, made orthogonal by Löwdin's method, and our own script averages over energy, so counts and shares are approximate.", "A shell's centre is the mean energy of the middle 80% of its filled states, over all its element's atoms, and its marks are the means around their 10% and 90% points. Its count includes its share of the bonds, so a formally empty shell has one too.", "The shares of the highest filled and the lowest empty state are means over any states that are degenerate with them. Those within 0.3 eV can differ, since a flatter band nearby can outweigh that state.", "The rest of the states lies in shells that aren't named, such as most elements' outer s, or in no orbital, as between the atoms. Most metals' empty p shells aren't projected on, so their neighbours' counts and shares take in part of that weight.", "These states are calculated without spin–orbit coupling, which would split Br 4p and Tl 6p.", "The remaining notes are on the crystal's structure and ground state.", "Without a U, the gap in r²SCAN+rVV10 of a compound with moments on an open d shell can be several times too narrow.", "The magnetic orders were compared without spin–orbit coupling, which is strong on Ru, and can change which is lowest.", "r²SCAN+rVV10 can choose the wrong magnetic order, or give one to a crystal that really has none."], "caution": "The crystal's structure or ground state is in some doubt; see the notes after the results.", "values": {"filled_shells": {"Tl 6s": {"electrons_per_atom": 2.0, "centre_eV": -3.64, "lower_mark_eV": -5.5, "upper_mark_eV": -1.0}, "Tl 6p": {"electrons_per_atom": 0.7, "centre_eV": null, "lower_mark_eV": null, "upper_mark_eV": -1.3}, "Ru 4d": {"electrons_per_atom": 6.3, "centre_eV": -3.4, "lower_mark_eV": -5.3, "upper_mark_eV": -0.5}, "Br 4p": {"electrons_per_atom": 4.8, "centre_eV": -2.86, "lower_mark_eV": -6.2, "upper_mark_eV": -1.1}, "Cl 3p": {"electrons_per_atom": 5.3, "centre_eV": -2.86, "lower_mark_eV": -5.2, "upper_mark_eV": -1.2}}, "shares_within_0.3_eV_of_the_valence_band_top_percent": {"Ru 4d": 52, "Cl 3p": 39, "Br 4p": 4, "Tl 6s": 2, "Tl 6p": 1, "the rest": 1}, "shares_within_0.3_eV_of_the_conduction_band_bottom_percent": {"Ru 4d": 62, "Cl 3p": 32, "Br 4p": 2, "Tl 6p": 2, "Tl 6s": 1, "the rest": 1}, "shares_of_the_highest_filled_state_percent": {"Ru 4d": 56, "Cl 3p": 38, "Tl 6s": 3, "Tl 6p": 1, "Br 4p": 1, "the rest": 1}, "shares_of_the_lowest_empty_state_percent": {"Ru 4d": 61, "Cl 3p": 31, "Br 4p": 3, "Tl 6p": 2, "Tl 6s": 1, "the rest": 2}}, "structure": {"cell": {"a": 7.169, "b": 6.555, "c": 6.861, "alpha": 67.93, "beta": 66.58, "gamma": 66.43}, "sites": [["Tl", "1a", 0, 0, 0], ["Ru", "1a", 0.3949, 0.3744, 0.742], ["Br", "1a", -0.0024, 0.9921, 0.5093], ["Cl", "1a", 0.099, 0.475, 1.0279], ["Cl", "1a", 0.1834, 0.359, 0.5748], ["Cl", "1a", 0.3521, 0.7706, 0.5394], ["Cl", "1a", 0.4571, 0.9919, 0.9318], ["Cl", "1a", 0.6154, 0.4278, 0.8721], ["Cl", "1a", 0.6797, 0.2783, 0.4294]], "relaxed_in": "r²SCAN+rVV10", "starting_structure": "a calculated one from the Alexandria database"}, "ground_state": {"method": "r²SCAN+rVV10", "program": "our DFT code", "energy_above_hull_meV_per_atom": 84, "magnetic_order": "antiferromagnetic"}, "notes_on_the_results": {"notes": ["Part of Tl 6p lies far down, among the s bands, which pull its lower mark down to −15.8 eV, and can pull its centre too, which comes out at −5.88 eV, so neither is given as a value.", "Energies are from the valence-band top, and states are counted down to −12 eV, or −17 for Tl 6s, Tl 6p, Br 4p and Cl 3p. A shell may have gaps between its marks, so its centre is a mean and needn't be a level. Weight in a distant band can pull a mark far out, and the centre too.", "The remaining notes are on the crystal's structure and ground state.", "The crystal's relaxation moved far from the starting structure.", "The crystal's strongest bonds, judged by their lengths, formed layers before its relaxation, and now form a three-dimensional network."]}, "run_times": {"this_property": ["Our DFT code, r²SCAN+rVV10 single point with density of states (18 atoms, 75 k-points, 486-point k-mesh for the density of states, spin-polarised): 3.9 min on 16 vCPUs (Intel Xeon)."]}}